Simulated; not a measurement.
{"formula": "La2ZnO4", "space_group": "C2/m", "property": "electronic permittivity and Born charges", "method": {"name": "HSE06 perturbation theory, with the ions held, on the structure from r²SCAN", "program": "dft", "known_error": "In our tests of HSE06 on 19 crystals without moments, the electronic permittivity was typically 2% from the measured one, and at worst 35% too low."}, "notes": ["Those differ slightly, which adds to the error of any difference between the runs, and can by itself fail a check.", "The indices and the reflectance, at normal incidence, hold well below the gap and above the vibrations, and the polarisability is by Clausius and Mossotti's relation. A single permittivity is a mean over directions, and the single index and the reflectance follow from the mean electronic permittivity. The principal indices are listed lowest first, and the birefringence is their spread.", "Tensors have x along a and y in the plane of a and b, and a Born tensor is that of the atom at its site's listed position, with a row for each direction of the field. An element's sites are numbered in the structure's order.", "The remaining notes are on the crystal's structure and ground state.", "The gap in r²SCAN is typically 20 to 30% too narrow, by our tests."], "caution": "Some of these results are doubtful; see the notes after them.", "structure": {"cell": {"a": 13.957, "b": 3.816, "c": 10.078, "beta": 118.47}, "sites": [["La", "4i", 0.1161, 0, 0.4512], ["La", "4i", 0.3482, 0, 0.1868], ["Zn", "4i", 0.341, 0, 0.7846], ["O", "4i", 0.0756, 0, 0.6561], ["O", "4i", 0.2588, 0, 0.3637], ["O", "4i", 0.2907, 0, 0.9221], ["O", "4i", 0.4447, 0, 0.7211]], "relaxed_in": "r²SCAN", "starting_structure": "a guess, made by putting other elements into another crystal's structure, and relaxing or resizing it with learned potentials"}, "values": {"electronic_permittivity": 3.66, "refractive_index": 1.91, "principal_refractive_indices": [1.884, 1.928, 1.931], "birefringence": 0.047, "reflectance_below_the_gap": 0.098, "electronic_polarisability_Å3_per_formula_unit": 13.2, "electronic_permittivity_tensor": [[3.67, 0, -0.08], [0, 3.72, 0], [-0.08, 0, 3.61]], "born_charges_e": [{"site": "La1", "mean": 3.78, "tensor": [[4.22, 0, -0.19], [0, 3.73, 0], [-0.04, 0, 3.4]]}, {"site": "La2", "mean": 3.98, "tensor": [[3.34, 0, 0.23], [0, 4.16, 0], [0.21, 0, 4.43]]}, {"site": "Zn", "mean": 1.9, "tensor": [[2.16, 0, -0.4], [0, 1.81, 0], [-0.48, 0, 1.73]]}, {"site": "O1", "mean": -2.62, "tensor": [[-2.75, 0, -0.13], [0, -2.61, 0], [-0.24, 0, -2.49]]}, {"site": "O2", "mean": -2.51, "tensor": [[-2.67, 0, 0.28], [0, -2.73, 0], [0.32, 0, -2.15]]}, {"site": "O3", "mean": -2.31, "tensor": [[-1.73, 0, 0.2], [0, -2.01, 0], [0.45, 0, -3.17]]}, {"site": "O4", "mean": -2.22, "tensor": [[-2.57, 0, 0.01], [0, -2.35, 0], [-0.22, 0, -1.75]]}]}, "ground_state": {"method": "r²SCAN", "program": "dft", "energy_above_hull_meV_per_atom": 47, "magnetic_order": "none"}, "notes_on_the_results": {"notes": ["The field's k-mesh was a little too coarse. So HSE06's response is corrected by two thirds of the change that r²SCAN shows from that mesh to a converged one, since HSE06's electronic permittivity changed by about that share in our tests. Uncorrected, the mean electronic permittivity is 3.64.", "The structure's stability wasn't tested in HSE06. In r²SCAN a vibration at Γ is imaginary, at 60i cm⁻¹.", "The remaining notes are on the crystal's structure and ground state.", "Another structure of this formula, one from the Materials Project in space group Pnma, lies 10 meV per atom below the crystal."]}, "run_times": {"this_property": ["HSE06 single point (14 atoms, 16 k-points): 10 s on 16 vCPUs (AMD EPYC).", "HSE06 DFPT permittivity and Born charges with their ground state (14 atoms, 16 k-points): 11 min on 16 vCPUs (AMD EPYC).", "r²SCAN DFPT permittivity and Born charges with their ground state (14 atoms, 16 k-points): 49 s on 16 vCPUs (AMD EPYC).", "r²SCAN DFPT permittivity and Born charges with their ground state (14 atoms, 48 k-points, further k-points of its own for the field's response): 16 s on 16 vCPUs (AMD EPYC).", "Together these used 3.2 vCPU-hours."]}}